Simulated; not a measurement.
{"formula": "Ni3IrCu2", "space_group": "Fddd", "property": "relaxed structure and formation energy", "method": {"name": "r²SCAN", "program": "dft", "known_error": "On magnetic metals in our tests, it missed measured formation enthalpies by 0.08 eV per atom and volumes by 2% on average. Its competing phases and elements may have used any of our builds. Put on one zero, their energies agreed within 0.13 meV per atom in nine of ten, but about one magnetic run in fifty ended in another state."}, "notes": ["A learned potential took the relaxation's first steps, and DFT finished it. No distortion of lower symmetry was looked for, except any that an order of spins or orbitals brings, so the crystal may be unstable against one.", "The values with spin–orbit coupling rest on a further run, with no atom moved and the spins started along c. All the others leave it out.", "The hull is built from a list of measured and predicted phases of these elements, in the same method. Most of those were relaxed by a learned potential and then loosely by DFT, which in a few left the potential's cell as it was.", "In our tests the cohesive energies of 22 transition metals missed by 0.4 eV per atom on average, and a compound carries its elements' errors in proportion.", "The states at the Fermi level are averaged over about 0.1 eV.", "A label such as Ni1 counts that element's sites, in the structure's order.", "The formation energy is relative to ferromagnetic fcc Ni, fcc Ir and fcc Cu.", "Our list of phases has no other structure of this formula, so none was compared.", "The magnetic orders were compared without spin–orbit coupling, which is strong on Ir, and can change which is lowest.", "r²SCAN can give a metal moments that are too large, or that the real one lacks, and can choose the wrong order."], "values": {"formation_energy_eV_per_atom": 0.051, "energy_above_hull_meV_per_atom": 58, "cohesive_energy_eV_per_atom": 4.76, "band_gap_eV": 0.0, "states_at_fermi_level_per_eV_per_atom": 0.86, "unenhanced_sommerfeld_coefficient_mJ_per_K2_per_mol_of_atoms": 2.03, "density_g_per_cm3": 11.88, "volume_Å3_per_atom": 11.54, "magnetic_order": "ferromagnetic", "kind_of_order_is_decided_in_this_method": true, "net_moment_μB_per_formula_unit": 2.72, "formation_energy_with_spin_orbit_eV_per_atom": 0.045, "band_gap_with_spin_orbit_eV": 0.0, "states_at_fermi_level_with_spin_orbit_per_eV_per_atom": 0.89, "dimensions_of_bonding": 3, "is_polar": false, "nearest_neighbours_Å": {"Ni–Cu": 2.49, "Ni–Ir": 2.53}, "neighbours": {"Ni1": "6 Cu (2 at 2.49 and 4 at 2.56 Å), 4 Ni at 2.53 Å and 2 Ir at 2.54 Å [cuboctahedron]", "Ni2": "5 Cu (2 at 2.53 and 3 at 2.54 Å), 4 Ni (2 at 2.53 and 2 at 2.55 Å) and 3 Ir (2 at 2.53 and 1 at 2.54 Å) [cuboctahedron]", "Ir": "8 Ni (4 at 2.53 and 4 at 2.54 Å) and 4 Cu at 2.56 Å [cuboctahedron]", "Cu": "8 Ni at 2.49 to 2.56 Å, 2 Cu at 2.51 Å and 2 Ir at 2.56 Å [cuboctahedron]"}, "lowest_mixture_of_other_formulas": [{"formula": "NiIr", "space_group": "I4_1/amd", "share_of_atoms": 0.333, "formation_energy_eV_per_atom": -0.021, "structure_is_from": "Alexandria"}, {"formula": "Cu", "share_of_atoms": 0.333}, {"formula": "Ni", "share_of_atoms": 0.333}], "energy_above_that_mixture_meV_per_atom": 58}, "structure": {"origin_choice": 2, "cell": {"a": 5.07, "b": 7.215, "c": 15.138}, "sites": [["Ni", "8a", 0.125, 0.125, 0.125], ["Ni", "16g", 0.125, 0.125, 0.4574], ["Ir", "8b", 0.125, 0.125, 0.625], ["Cu", "16g", 0.125, 0.125, 0.2897]], "relaxed_in": "r²SCAN", "before_relaxation": {"source": "a calculated one from the Alexandria database", "space_group": "Fddd", "origin_choice": 2, "cell": {"a": 5.111, "b": 7.3, "c": 15.304}, "sites": [["Ni", "8a", 0.125, 0.125, 0.125], ["Ni", "16g", 0.125, 0.125, 0.4578], ["Ir", "8b", 0.125, 0.125, 0.625], ["Cu", "16g", 0.125, 0.125, 0.2902]]}}, "run_times": {"relaxation_and_ground_state": ["The learned potential PET-OMat, first guess at the structure, which DFT may not use (12 atoms): 7 s on 4 vCPUs (AMD EPYC).", "r²SCAN single point, 2 runs (12 atoms): 22 s (75 k-points, spin-polarised) and 24 s (320 k-points, light settings) on 4 vCPUs (Intel Xeon).", "r²SCAN single point, 16 runs (spin-polarised): from 12 s (12 atoms, 320 k-points, light settings) to 77 s (24 atoms, 160 k-points, light settings) on 16 vCPUs, summing to 9.2 min.", "r²SCAN relaxation, 2 runs (12 atoms, spin-polarised, 5 steps): 33 s (288 k-points) and 1.7 min (720 k-points) on 16 vCPUs (Intel Xeon).", "r²SCAN single point, 3 runs (24 atoms, 160 k-points, spin-polarised, light settings): 2.1 to 11 min each on 16 vCPUs (Intel Xeon), summing to 15 min.", "r²SCAN single point with band energies (12 atoms, 720 k-points, bands at 255 k-points, spin-polarised): 52 s on 16 vCPUs (Intel Xeon).", "r²SCAN single point with density of states (12 atoms, 135 k-points, 1,080-point k-mesh for the density of states, spin-polarised): 25 s on 16 vCPUs (Intel Xeon).", "r²SCAN+SOC single point with density of states (12 atoms, 135 k-points, 1,080-point k-mesh for the density of states): 1.9 min on 16 vCPUs (Intel Xeon).", "Together these used 8.0 vCPU-hours."]}}